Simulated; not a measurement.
{"formula": "Ti6IrAu", "space_group": "Pm-3", "property": "Bader charges", "method": {"name": "r²SCAN, with Bader's analysis of the density", "program": "our DFT code", "known_error": "In our tests on over 100 crystals, our DFT code's and VASP's mean charges of an element differed by 0.01 e in the median, and by about 0.3 e at most, in perchlorates, where our DFT code's match a calculation with all the electrons."}, "notes": ["A Bader charge is not an oxidation state: in a salt it's usually smaller, and in an alloy it also counts how the atoms share the space.", "Our own script averages the atoms' charges, and gives any maximum of the density on a bond between two like atoms of a non-metal or metalloid to those atoms.", "Electrons between the atoms, as in an electride, count as an atom's unless the density has a maximum there.", "The values leave out spin–orbit coupling."], "caution": "The crystal's structure or ground state is in some doubt; see the notes after the results.", "structure": {"cell": {"a": 5.05}, "sites": [["Ti", "6f", 0.2467, 0, 0.5], ["Ir", "1a", 0, 0, 0], ["Au", "1b", 0.5, 0.5, 0.5]], "relaxed_in": "r²SCAN", "starting_structure": "a calculated one, made by putting other elements into a structure from the Materials Project or the Crystallography Open Database and relaxing it with the learned potential PET-OMat"}, "values": {"mean_charges_e": {"Ti": 0.92, "Ir": -2.98, "Au": -2.52}, "mean_basin_volumes_Å3": {"Ti": 12.1, "Ir": 28.8, "Au": 27.2}}, "ground_state": {"method": "r²SCAN", "program": "our DFT code", "energy_above_hull_meV_per_atom": 3, "magnetic_order": "ferrimagnetic", "kind_of_order_is_decided_in_this_method": false}, "notes_on_the_results": {"notes": ["The remaining notes are on the crystal's structure and ground state.", "The magnetic order is undecided, since the lowest states are too close to rank with confidence. DFT often gives a metal weak moments that the real one lacks, so this one's may not be real."]}, "run_times": {"this_property": ["Our DFT code, r²SCAN single point with Bader charges (8 atoms, 686 k-points, spin-polarised): 30 s on 16 vCPUs (AMD EPYC)."]}}